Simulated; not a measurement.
{"formula": "ScNi2Cu3", "space_group": "P6/mmm", "property": "relaxed structure and formation energy", "method": {"name": "r²SCAN", "program": "dft", "known_error": "On alloys and other crystals with few anions or none in our tests, it missed measured formation enthalpies by 0.05 eV per atom and volumes by 1.5% on average. Its competing phases and elements may have used any of our builds. Put on one zero, their energies agreed within 0.13 meV per atom in nine of ten, but about one magnetic run in fifty ended in another state."}, "notes": ["A learned potential took the relaxation's first steps, and DFT finished it. No distortion of lower symmetry was looked for, except any that an order of spins or orbitals brings, so the crystal may be unstable against one.", "The hull is built from a list of measured and predicted phases of these elements, in the same method. Most of those were relaxed by a learned potential and then loosely by DFT, which in a few left the potential's cell as it was.", "In our tests the cohesive energies of 22 transition metals missed by 0.4 eV per atom on average, and a compound carries its elements' errors in proportion.", "The states at the Fermi level are averaged over about 0.1 eV.", "The formation energy is relative to hcp Sc (ferromagnetic in r²SCAN, unlike the real metal; the moments lower that metal by about 40 meV per Sc atom), ferromagnetic fcc Ni and fcc Cu.", "Our list of phases has no other structure of this formula, so none was compared."], "values": {"formation_energy_eV_per_atom": -0.197, "energy_above_hull_meV_per_atom": 49, "cohesive_energy_eV_per_atom": 4.37, "band_gap_eV": 0.0, "states_at_fermi_level_per_eV_per_atom": 0.45, "unenhanced_sommerfeld_coefficient_mJ_per_K2_per_mol_of_atoms": 1.06, "density_g_per_cm3": 7.46, "volume_Å3_per_atom": 13.1, "magnetic_order": "none", "dimensions_of_bonding": 3, "is_polar": false, "nearest_neighbours_Å": {"Cu–Cu": 2.38, "Ni–Cu": 2.43, "Sc–Ni": 2.75}, "neighbours": {"Sc": "6 Ni at 2.75 Å and 12 Cu at 3.11 Å", "Ni": "6 Cu at 2.43 Å, 3 Ni at 2.75 Å and 3 Sc at 2.75 Å", "Cu": "4 Cu at 2.38 Å, 4 Ni at 2.43 Å and 4 Sc at 3.11 Å [distorted icosahedron]"}, "lowest_mixture_of_other_formulas": [{"formula": "Sc2Ni3Cu4", "space_group": "Fmmm", "share_of_atoms": 0.429, "formation_energy_eV_per_atom": -0.309, "structure_is_from": "Alexandria"}, {"formula": "Sc3Ni8Cu", "space_group": "R3m", "share_of_atoms": 0.286, "formation_energy_eV_per_atom": -0.396, "structure_is_from": "OQMD"}, {"formula": "Cu", "share_of_atoms": 0.286}], "energy_above_that_mixture_meV_per_atom": 49}, "structure": {"cell": {"a": 4.756, "c": 4.012}, "sites": [["Sc", "1a", 0, 0, 0], ["Ni", "2c", "1/3", "2/3", 0], ["Cu", "3g", 0.5, 0, 0.5]], "relaxed_in": "r²SCAN", "before_relaxation": {"source": "a calculated one from the Alexandria database", "space_group": "P6/mmm", "cell": {"a": 4.787, "c": 4.095}, "sites": [["Sc", "1a", 0, 0, 0], ["Ni", "2c", "1/3", "2/3", 0], ["Cu", "3g", 0.5, 0, 0.5]]}}, "notes_on_the_results": {"notes": ["No lower state came from starting with parallel or opposed spins."]}, "run_times": {"relaxation_and_ground_state": ["The learned potential PET-OMat, first guess at the structure, which DFT may not use (6 atoms): 7 s on 4 vCPUs (AMD EPYC).", "r²SCAN single point, 11 runs: from 7 s (6 atoms, 150 k-points, spin-polarised) to 19 s (12 atoms, 320 k-points, spin-polarised, light settings) on 4 vCPUs (AMD EPYC), summing to 1.9 min.", "r²SCAN single point, 2 runs (12 atoms, spin-polarised, light settings): 10 s (288 k-points) and 12 s (384 k-points) on 16 vCPUs (AMD EPYC).", "r²SCAN relaxation (6 atoms, 576 k-points, 8 steps): 15 s on 4 vCPUs (Intel Xeon).", "r²SCAN relaxation (6 atoms, 1,452 k-points, 4 steps): 8 s on 16 vCPUs (AMD EPYC).", "r²SCAN single point with band energies (6 atoms, 640 k-points, bands at 224 k-points): 13 s on 4 vCPUs (AMD EPYC).", "Together these used 18 vCPU-minutes."]}}